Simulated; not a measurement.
{"formula": "Pm3DyO6", "space_group": "R-3", "property": "band gap", "method": {"name": "HSE06, without phonons or spin–orbit coupling", "program": "our DFT code", "known_error": "In our tests on crystals other than halides to which it gave 4 to 6 eV, HSE06 missed 14 measured band gaps by 0.4 eV on average, nearly always too narrow, and 28 edges of absorption by as much, either way."}, "notes": ["Real 4f levels can lie within the gap, and absorb light below it.", "The remaining notes are on the crystal's structure and ground state.", "Pm and Dy are calculated as trivalent, with their 4f electrons held in the core, so those moments and levels are left out. Their PAW files are pslibrary's, regenerated with an added f projector that was set by agreement with VASP."], "structure": {"cell": {"a": 9.891, "c": 11.547}, "sites": [["Pm", "18f", 0.0387, 0.2659, 0.2091], ["Dy", "3a", 0, 0, 0], ["Dy", "3b", 0, 0, 0.5], ["O", "18f", 0.0278, 0.1858, 0.8742], ["O", "18f", 0.0274, 0.2148, 0.4047]], "relaxed_in": "r²SCAN", "starting_structure": "a calculated one from the Alexandria database"}, "values": {"band_gap_eV": 5.47, "gap_type": "direct", "valence_top_at": "Γ", "conduction_bottom_at": "Γ", "least_direct_gap_eV": 5.47}, "ground_state": {"method": "r²SCAN", "program": "our DFT code", "energy_above_hull_meV_per_atom": 2, "band_gap_eV": 4.49, "magnetic_order_without_4f_moments": "none"}, "run_times": {"this_property": ["Our DFT code, HSE06 single point with band energies (20 atoms, 3×3×3 k-mesh, bands at 4 k-points): 2.8 min on 16 vCPUs (Intel Xeon)."]}}